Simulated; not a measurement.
{"formula": "ZnInGaSe4", "space_group": "I-4", "property": "surface energy and band edges", "of": {"face": "(0 0 1)", "terminations": ["half a plane of In, with 2 Se at 1.41 Å beneath it as cut", "half a plane of In, with 2 Se at 1.41 Å beneath it as cut"]}, "method": {"name": "r²SCAN+rVV10 on a slab, with HSE06 for the band edges that are marked so", "program": "dft", "known_error": "In our tests on ten faces, ionisation energies were on average 0.4 eV off in HSE06 and 0.8 in r²SCAN, and up to 1.1 and 1.7 too low (MgO), and seven faces' affinities 0.3 and 0.4 eV off on average, and up to 0.9 and 1.2; the surface energy is untested."}, "notes": ["The band edges are the crystal's own, and leave out the face's states in the gap, which either side may hold.", "The cut leaves half of one plane on each side, and a face that ends in a whole plane can have very different values.", "The cut breaks 6.5 In–Se (2.59 Å) bonds per nm², for the two new faces together.", "The slab's two sides end in the same planes, but their atoms may lie differently, so its energy and stress are their means, and any pair of numbers has one for each.", "The slab is bare and stoichiometric. A learned potential (PET-OMat) chose its cut and starting positions, from which r²SCAN+rVV10 relaxed it, with its middle held. A reconstruction may have been missed.", "The remaining notes are on the crystal's structure and ground state.", "The gap in r²SCAN+rVV10 is typically 20 to 30% too narrow, by our tests."], "caution": "Some of these results are doubtful; see the notes after them.", "structure": {"cell": {"a": 5.556, "c": 11.401}, "sites": [["Zn", "2a", 0, 0, 0], ["In", "2c", 0, 0.5, 0.25], ["Ga", "2b", 0, 0, 0.5], ["Se", "8g", 0.2193, 0.2733, 0.6261]], "relaxed_in": "r²SCAN+rVV10", "starting_structure": "a calculated one, made by putting other elements into a structure from the Materials Project or the Crystallography Open Database and relaxing it with the learned potential PET-OMat", "slab": {"atoms": 56, "thickness_A": 22.8, "surface_cell": {"a": 5.56, "b": 11.11, "gamma": 90.0}}}, "values": {"mean_surface_energy_J_per_m2": 0.89, "ionisation_energy_eV": [5.72, 5.78], "electron_affinity_eV": [4.02, 4.08], "ionisation_energy_hse06_eV": [5.97, 6.04], "electron_affinity_hse06_eV": [3.79, 3.85], "filled_surface_states_above_valence_top_eV": 0.54, "empty_surface_states_below_conduction_bottom_eV": 0.1, "mean_tensile_surface_stress_averaged_over_directions_N_per_m": 0.4, "outer_atoms_move_out_from_slab_middle_A": [{"In": -1.28}, {"In": -1.34}]}, "ground_state": {"method": "r²SCAN+rVV10", "program": "dft", "energy_above_hull_meV_per_atom": 3, "magnetic_order": "none"}, "notes_on_the_results": {"notes": ["Relaxing moves In atoms by up to 1.3 Å, so the values are of a face that has rearranged, and may no longer end as it was cut.", "Another cut of this face, which the learned potential puts about as low or lower, wasn't calculated to the end or failed a check."]}, "run_times": {"this_property": ["The learned potential PET-OMat, first guess at the structure, which DFT may not use (7 atoms): 10 s on 4 vCPUs (AMD EPYC).", "The learned potential PET-OMat, screening and relaxations of candidate slabs, 4 runs (at most 128 atoms): from 46 s (1 face) to 5.1 min (14 faces) on 16 vCPUs, summing to 8.6 min.", "r²SCAN+rVV10 single point, 24 runs: from 8 s (14 atoms, 42 k-points) to 2.9 min (56 atoms, 50 k-points, cell with vacuum) on 16 vCPUs (AMD EPYC), summing to 23 min.", "r²SCAN+rVV10 single point, 8 runs: from 8 s (7 atoms, 63 k-points) to 1.7 min (7 atoms, 1,088 k-points) on 4 vCPUs, summing to 4.1 min.", "r²SCAN+rVV10 relaxation in a fixed cell, 8 runs (6 k-points, cell with vacuum): from 30 s (28 atoms, 5 steps) to 3.3 min (84 atoms, 6 steps) on 16 vCPUs (AMD EPYC), summing to 13 min.", "r²SCAN+rVV10 single point with band energies, 4 runs (cell with vacuum): from 2.1 min (56 atoms, 8 k-points, bands at 22 k-points) to 4.7 min (84 atoms, 6 k-points, bands at 17 k-points) on 16 vCPUs, summing to 13 min.", "r²SCAN+rVV10 single point with band energies (7 atoms, 4×4×4 k-mesh, bands at 1 k-point): 7 s on 4 vCPUs (AMD EPYC).", "HSE06 single point (7 atoms, 4×4×4 k-mesh): 20 s on 16 vCPUs (AMD EPYC).", "HSE06 single point, 4 runs (cell with vacuum): from 88 s (28 atoms, 6 k-points) to 3.1 min (56 atoms, 4 k-points) on 16 vCPUs (AMD EPYC), summing to 8.8 min.", "Together these used 18 vCPU-hours.", "These runs were for 7 cuts of its faces together."]}}